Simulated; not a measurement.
{"formula": "Mn5CrO8", "space_group": "C2/m", "property": "band gap", "method": {"name": "HSE06, without phonons or spin–orbit coupling", "program": "dft", "known_error": "In our tests on 44 magnetic insulators of 3d metals, HSE06 missed the measured gap, mostly an edge of absorption, by 0.7 eV on average, and was usually too wide."}, "notes": ["Whether the gap is direct is judged in the zone of the magnetic cell, which is twice as large as the crystal's primitive cell and folds its bands.", "Excitations within a partly filled d shell can absorb light far below this gap.", "The remaining notes are on the crystal's structure and ground state.", "r²SCAN+U can choose the wrong magnetic order, or give one to a crystal that really has none."], "caution": "The crystal's structure or ground state is in some doubt; see the notes after the results.", "structure": {"cell": {"a": 10.77, "b": 5.831, "c": 5.86, "beta": 122.26}, "sites": [["Mn", "2a", 0, 0, 0], ["Mn", "4f", 0.25, 0.25, 0.5], ["Mn", "4i", 0.3718, 0, 0.1162], ["Cr", "2c", 0, 0, 0.5], ["O", "4i", 0.2238, 0, 0.6999], ["O", "4i", 0.2486, 0, 0.2841], ["O", "8j", 0.0056, 0.2236, 0.2495]], "relaxed_in": "r²SCAN+U (U = 1.7 eV on Mn and 1 eV on Cr)", "starting_structure": "a calculated one from the Materials Project"}, "values": {"band_gap_eV": 2.52, "gap_type": "indirect, but nearly direct", "least_direct_gap_eV": 2.54, "sizes_of_the_largest_moments_within_atomic_spheres_μB": {"Mn": 4.03, "Cr": 2.44}}, "ground_state": {"method": "r²SCAN+U", "program": "dft", "energy_above_hull_meV_per_atom": 12, "band_gap_eV": 1.17, "magnetic_order": "antiferromagnetic", "kind_of_order_is_decided_in_this_method": false}, "notes_on_the_results": {"notes": ["The remaining notes are on the crystal's structure and ground state.", "The magnetic order is undecided, since the lowest states are too close to rank with confidence.", "The gap depends on the order: in r²SCAN+U and on the same k-points, another state, with a net moment of 1.0 μB per formula unit, has a gap that is 0.16 eV narrower."]}, "run_times": {"this_property": ["HSE06 single point with band energies (28 atoms, 24 k-points, bands at 6 k-points, spin-polarised): 99 s on 16 vCPUs (AMD EPYC)."]}}